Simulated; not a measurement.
{"material": "BaSnO₃/LaSc₀.₅In₀.₅O₃ on LaSc₀.₅In₀.₅O₃(001)", "family": "junctions of perovskite oxides", "design": {"substrate": "LaSc0.5In0.5O3", "face": "001", "first": "BaSnO3", "second": "LaSc0.5In0.5O3"}, "junction": "BaSnO₃/LaSc₀.₅In₀.₅O₃ on LaSc₀.₅In₀.₅O₃(001)", "structure": "perovskite", "substrate": "LaSc₀.₅In₀.₅O₃", "face": "(001)", "method": {"program": "dft", "version": "0.2.0 for most permittivities and relaxations of superlattices", "settings": "PAW at 520 eV. Each layer is relaxed in r²SCAN as a strained bulk crystal. Its band edges are those of a dielectric-dependent hybrid, which is PBE0 with its share of exact exchange set once to the inverse of the layer's electronic permittivity in r²SCAN. r²SCAN adds the shifts from a finer k-mesh and from spin–orbit coupling. The potentials at the atoms of an r²SCAN superlattice line up the two layers, whose middles are held while the interfaces relax, and the barriers are the mean of its two interfaces'."}, "check_against_measurements": {"summary": "The barrier for holes was compared with five measured junctions (Schafranek et al., 2011; Treske et al., 2015; Baniecki et al., 2017; Kim et al., 2019; Hoffmann et al., 2026), which are too few for a verdict. Two of the five are photoemission values that their authors think 0.3 and 0.4 eV too small, and two more junctions were left out since laboratories disagree. Its mean error was 0.58 eV in a value, more than the measured values' mean size of 0.34 eV, and 0.43 eV in a change between two junctions, which beats predicting no change (0.73 eV) only through one of the five. Two barriers calculated as 1.1 eV were measured as 0.16 and 0.30 eV, and one calculated as −0.54 eV as 0.15 eV. HSE06, which hadn't been chosen beforehand, did better on the same five, with 0.37 eV in a value and 0.16 eV in a change. The barrier for electrons did worse than predicting no change, with a mean error of 1.2 eV on six junctions, whose values were derived from valence offsets and gaps, or from tunnelling fits that their authors call underestimates (Kim et al., 2017 and 2019; Cho et al., 2021). Alloys and the gaps are unchecked.", "properties": {"barrier for holes": {"bar": "missed, with too few cases, an error in a change of 0.43 eV, against a bar of 0.35 and 0.73 for predicting no change, and an error in a value of 0.58 eV, against a bar of 0.17", "least_change_taken_as_resolved": "0.75 eV"}}, "failed": {"barrier for electrons": "an error in a change of 0.83 eV, against a bar of 0.13 and 0.27 for predicting no change"}}, "warnings": "An alloy is one small ordered cell, the interfaces are undoped, and the atoms don't vibrate. Whether a layer could be grown, or would relax its strain, separate or take another structure, is untested. Each bulk layer keeps a centre of inversion, so a ferroelectric is calculated unpolarised. The superlattice's free planes can polarise. In five junctions with a titanate, barring their moves in the plane changed the r²SCAN line-up by up to 0.05 eV. Relaxed in the DFT code's r²SCAN, eleven alloys' lattice constants lay from 0.1% below to 0.8% above the interpolated ones, so an alloy's strains can be out by that much. Two B cations in equal amounts are in rock-salt order, whose gap may be far from a random alloy's. The layers share an AO plane at one interface and a BO₂ plane at the other, and the barriers are the mean of the two. Those planes leave no charge even where the cations' valences differ, so any electron gas is left out.", "definitions": "The barrier for electrons is the second layer's conduction edge less the first's, and that for holes is the first's valence edge less the second's. Of the four methods, the last is the result, and the only one that the check against measurements speaks of. The substrate only sets the lattice in the plane. Strain is positive under tension, against a lattice that in an alloy is interpolated linearly between calculated ones.", "barriers_from_the_first_layer_into_the_second_eV": {"r²SCAN": {"electrons": 3.413, "holes": -0.39}, "HSE06": {"electrons": 3.744, "holes": -0.525}, "dielectric-dependent hybrid": {"electrons": 3.715, "holes": -0.588}, "that hybrid with spin–orbit coupling": {"electrons": 3.713, "holes": -0.591}}, "calculated_alignment": "staggered (type II)", "layers": [{"material": "BaSnO₃", "is_an_ordered_model_of_an_alloy": false, "strains_along_the_cell_vectors_in_the_plane_percent": [-0.96, -0.96], "principal_strains_in_the_plane_percent": [-0.96, -0.96], "strain_along_the_growth_percent": 0.63, "mean_bonds_A": {"Sn–O": 2.057}, "mean_B_O_B_angles_degrees": {"in the plane": 180.0, "across the plane": 180.0}, "electronic_permittivity_r2scan": 4.3, "share_of_exact_exchange": 0.233, "orbitals_of_the_edges_r2scan": {"valence": {"O 2p": 1.0}, "conduction": {"O 2s": 0.267, "Sn 5s": 0.682, "Ba 5s": 0.007, "Ba 6s": 0.044}}, "gap_eV": {"r²SCAN": 1.728, "HSE06": 2.687, "dielectric-dependent hybrid": 3.234, "that hybrid with spin–orbit coupling": 3.239}, "structure_before_relaxing_A": {"symbols": ["O", "O", "O", "O", "O", "O", "O", "O", "O", "O", "O", "O", "Sn", "Sn", "Sn", "Sn", "Ba", "Ba", "Ba", "Ba"], "cell": [[5.786, 0.0, 0.0], [0.0, 5.786, 0.0], [0.0, 0.0, 8.309886]], "positions": [[1.30185, 1.59115, -0.207743], [4.19485, 1.30185, 0.207743], [1.59115, 4.48415, -0.207743], [4.48415, 4.19485, 0.207743], [0.289306, 0.0, 2.077471], [2.603694, 2.893, 2.077471], [1.30185, 1.59115, 4.362686], [4.19485, 1.30185, 3.9472], [1.59115, 4.48415, 4.362686], [4.48415, 4.19485, 3.9472], [-0.289306, 0.0, 6.232414], [3.182306, 2.893, 6.232414], [0.0, 0.0, 0.0], [2.893, 2.893, 0.0], [0.0, 0.0, 4.154943], [2.893, 2.893, 4.154943], [2.893, 0.0, 2.077471], [0.0, 2.893, 2.077471], [2.893, 0.0, 6.232414], [0.0, 2.893, 6.232414]]}, "structure_after_relaxing_A": {"symbols": ["O", "O", "O", "O", "O", "O", "O", "O", "O", "O", "O", "O", "Sn", "Sn", "Sn", "Sn", "Ba", "Ba", "Ba", "Ba"], "cell": [[5.786, 0.0, 0.0], [0.0, 5.786, 0.0], [0.0, 0.0, 8.313781]], "positions": [[1.446471, 1.446528, 8.313819], [4.339471, 1.446472, -3.8e-05], [1.446529, 4.339528, 8.313819], [4.339529, 4.339472, -3.8e-05], [7.5e-05, 8.1e-05, 2.078445], [2.892925, 2.893081, 2.078445], [1.446471, 1.446528, 4.156852], [4.339471, 1.446472, 4.156928], [1.446529, 4.339528, 4.156852], [4.339529, 4.339472, 4.156928], [5.785925, -8.1e-05, 6.235335], [2.893075, 2.892919, 6.235335], [0.0, 0.0, -0.0], [2.893, 2.893, -0.0], [0.0, 0.0, 4.15689], [2.893, 2.893, 4.15689], [2.893114, 8.1e-05, 2.078445], [-0.000114, 2.893081, 2.078445], [2.892886, -8.1e-05, 6.235335], [0.000114, 2.892919, 6.235335]]}}, {"material": "LaSc₀.₅In₀.₅O₃", "is_an_ordered_model_of_an_alloy": true, "strains_along_the_cell_vectors_in_the_plane_percent": [0.0, 0.0], "principal_strains_in_the_plane_percent": [0.0, 0.0], "strain_along_the_growth_percent": -0.08, "mean_bonds_A": {"In–O": 2.168, "Sc–O": 2.104}, "mean_B_O_B_angles_degrees": {"in the plane": 147.2, "across the plane": 144.9}, "electronic_permittivity_r2scan": 4.52, "share_of_exact_exchange": 0.221, "orbitals_of_the_edges_r2scan": {"valence": {"O 2p": 0.948, "In 4d": 0.014, "La 5p": 0.025, "La 5d": 0.007}, "conduction": {"O 2s": 0.029, "O 2p": 0.041, "In 5p": 0.042, "Sc 3d": 0.339, "La 5d": 0.276, "La 4f": 0.268}}, "gap_eV": {"r²SCAN": 4.751, "HSE06": 5.905, "dielectric-dependent hybrid": 6.361, "that hybrid with spin–orbit coupling": 6.361}, "structure_before_relaxing_A": {"symbols": ["O", "O", "O", "O", "O", "O", "O", "O", "O", "O", "O", "O", "In", "Sc", "Sc", "In", "La", "La", "La", "La"], "cell": [[5.786, 0.0, 0.0], [0.0, 5.786, 0.0], [0.0, 0.0, 8.182]], "positions": [[1.30185, 1.59115, -0.204566], [4.19485, 1.30185, 0.204566], [1.59115, 4.48415, -0.204566], [4.48415, 4.19485, 0.204566], [0.289277, 0.0, 2.0455], [2.603723, 2.893, 2.0455], [1.30185, 1.59115, 4.295566], [4.19485, 1.30185, 3.886434], [1.59115, 4.48415, 4.295566], [4.48415, 4.19485, 3.886434], [-0.289277, 0.0, 6.1365], [3.182277, 2.893, 6.1365], [0.0, 0.0, 0.0], [2.893, 2.893, 0.0], [0.0, 0.0, 4.091], [2.893, 2.893, 4.091], [2.893, 0.0, 2.0455], [0.0, 2.893, 2.0455], [2.893, 0.0, 6.1365], [0.0, 2.893, 6.1365]]}, "structure_after_relaxing_A": {"symbols": ["O", "O", "O", "O", "O", "O", "O", "O", "O", "O", "O", "O", "In", "Sc", "Sc", "In", "La", "La", "La", "La"], "cell": [[5.786, 0.0, 0.0], [0.0, 5.786, 0.0], [-0.00508, 0.0, 8.175417]], "positions": [[1.192541, 1.745081, 7.727434], [4.040841, 1.192529, 0.468672], [1.740079, 4.593471, 7.706745], [4.58838, 4.040919, 0.447983], [0.609466, 0.213451, 2.078834], [2.280994, 3.106451, 2.008875], [1.145301, 1.700471, 4.55638], [4.08808, 1.147919, 3.639725], [1.69284, 4.638081, 4.535691], [4.635619, 4.085529, 3.619037], [5.171454, -0.213451, 6.096583], [3.499926, 2.679549, 6.166542], [-0.0, -0.0, 0.0], [2.893, 2.893, 0.0], [-0.00254, -0.0, 4.087708], [2.89046, 2.893, 4.087708], [2.955692, -0.253078, 2.049441], [-0.065232, 2.639922, 2.038267], [2.825228, 0.253078, 6.125976], [0.060152, 3.146078, 6.137149]]}}], "superlattice": {"thicknesses_A": {"BaSnO₃": 22.9, "LaSc₀.₅In₀.₅O₃": 26.6}, "atoms_held": [1, 3, 6, 8, 11, 14, 17, 20, 23, 26, 29, 31, 34, 36, 39, 42, 45, 48, 51, 53, 56, 59, 63, 66, 70, 73, 76, 79, 82, 85, 89, 92, 95, 98, 102, 105, 108, 111, 115, 118], "structure_before_relaxing_A": {"symbols": ["O", "O", "O", "O", "O", "O", "O", "O", "O", "O", "O", "O", "O", "O", "O", "O", "O", "O", "O", "O", "O", "O", "O", "O", "O", "O", "O", "O", "O", "O", "O", "O", "O", "Sn", "Sn", "Sn", "Sn", "Sn", "Sn", "Sn", "Sn", "Sn", "Sn", "Sn", "Ba", "Ba", "Ba", "Ba", "Ba", "Ba", "Ba", "Ba", "Ba", "Ba", "Ba", "O", "O", "O", "O", "O", "O", "O", "O", "O", "O", "O", "O", "O", "O", "O", "O", "O", "O", "O", "O", "O", "O", "O", "O", "O", "O", "O", "O", "O", "O", "O", "O", "O", "O", "O", "O", "O", "O", "O", "In", "In", "In", "Sc", "Sc", "Sc", "Sc", "Sc", "Sc", "Sc", "In", "In", "In", "La", "La", "La", "La", "La", "La", "La", "La", "La", "La", "La", "La", "La"], "cell": [[5.786, 0.0, 0.0], [0.0, 5.786, 0.0], [-0.01651, 0.0, 49.433003]], "positions": [[1.446471, 1.446528, 3.8e-05], [1.446471, 1.446528, 8.313819], [1.446471, 1.446528, 16.6276], [4.339471, 1.446472, 8.313743], [4.339471, 1.446472, 16.627524], [1.446529, 4.339528, 3.8e-05], [1.446529, 4.339528, 8.313819], [1.446529, 4.339528, 16.6276], [4.339529, 4.339472, 8.313743], [4.339529, 4.339472, 16.627524], [7.5e-05, 8.1e-05, 2.078445], [7.5e-05, 8.1e-05, 10.392226], [7.5e-05, 8.1e-05, 18.706007], [2.892925, 2.893081, 2.078445], [2.892925, 2.893081, 10.392226], [2.892925, 2.893081, 18.706007], [1.446471, 1.446528, 4.156852], [1.446471, 1.446528, 12.470633], [1.446471, 1.446528, 20.784414], [4.339471, 1.446472, 4.156928], [4.339471, 1.446472, 12.470709], [4.339471, 1.446472, 20.78449], [1.446529, 4.339528, 4.156852], [1.446529, 4.339528, 12.470633], [1.446529, 4.339528, 20.784414], [4.339529, 4.339472, 4.156928], [4.339529, 4.339472, 12.470709], [4.339529, 4.339472, 20.78449], [-7.5e-05, 5.785919, 6.235335], [-7.5e-05, 5.785919, 14.549116], [2.893075, 2.892919, 6.235335], [2.893075, 2.892919, 14.549116], [2.893075, 2.892919, 22.862897], [-0.0, -0.0, 0.0], [-0.0, -0.0, 8.313781], [-0.0, -0.0, 16.627562], [2.893, 2.893, 8.313781], [2.893, 2.893, 16.627562], [-0.0, -0.0, 4.15689], [-0.0, -0.0, 12.470671], [-0.0, -0.0, 20.784452], [2.893, 2.893, 4.15689], [2.893, 2.893, 12.470671], [2.893, 2.893, 20.784452], [2.893114, 8.1e-05, 2.078445], [2.893114, 8.1e-05, 10.392226], [2.893114, 8.1e-05, 18.706007], [-0.000114, 2.893081, 2.078445], [-0.000114, 2.893081, 10.392226], [-0.000114, 2.893081, 18.706007], [2.892886, 5.785919, 6.235335], [2.892886, 5.785919, 14.549116], [0.000114, 2.892919, 6.235335], [0.000114, 2.892919, 14.549116], [0.000114, 2.892919, 22.862897], [1.196351, 1.745081, 24.458769], [1.191271, 1.745081, 32.634186], [1.186191, 1.745081, 40.809603], [4.039571, 1.192529, 25.375424], [4.034491, 1.192529, 33.550841], [4.029411, 1.192529, 41.726258], [4.040841, 1.192529, 0.468672], [1.743889, 4.593471, 24.43808], [1.738809, 4.593471, 32.613497], [1.733729, 4.593471, 40.788914], [4.58711, 4.040919, 25.354735], [4.58203, 4.040919, 33.530152], [4.57695, 4.040919, 41.705569], [4.58838, 4.040919, 0.447983], [0.608196, 0.213451, 26.985586], [0.603116, 0.213451, 35.161003], [0.598036, 0.213451, 43.33642], [2.279724, 3.106451, 26.915627], [2.274644, 3.106451, 35.091044], [2.269564, 3.106451, 43.266461], [1.144031, 1.700471, 29.463132], [1.138951, 1.700471, 37.638549], [1.133871, 1.700471, 45.813966], [4.08681, 1.147919, 28.546477], [4.08173, 1.147919, 36.721894], [4.07665, 1.147919, 44.897311], [1.69157, 4.638081, 29.442443], [1.68649, 4.638081, 37.61786], [1.68141, 4.638081, 45.793277], [4.634349, 4.085529, 28.525789], [4.629269, 4.085529, 36.701206], [4.624189, 4.085529, 44.876623], [5.175264, 5.572549, 22.827918], [5.170184, 5.572549, 31.003335], [5.165104, 5.572549, 39.178752], [5.160024, 5.572549, 47.354169], [3.498656, 2.679549, 31.073294], [3.493576, 2.679549, 39.248711], [3.488496, 2.679549, 47.424128], [-0.00127, -0.0, 24.906752], [-0.00635, -0.0, 33.082169], [-0.01143, -0.0, 41.257586], [2.89173, 2.893, 24.906752], [2.88665, 2.893, 33.082169], [2.88157, 2.893, 41.257586], [2.893, 2.893, 0.0], [-0.00381, -0.0, 28.99446], [-0.00889, -0.0, 37.169877], [-0.01397, -0.0, 45.345294], [2.88919, 2.893, 28.99446], [2.88411, 2.893, 37.169877], [2.87903, 2.893, 45.345294], [2.954422, 5.532922, 26.956193], [2.949342, 5.532922, 35.13161], [2.944262, 5.532922, 43.307027], [5.719498, 2.639922, 26.945019], [5.714418, 2.639922, 35.120436], [5.709338, 2.639922, 43.295853], [2.829038, 0.253078, 22.857311], [2.823958, 0.253078, 31.032728], [2.818878, 0.253078, 39.208145], [2.813798, 0.253078, 47.383562], [0.058882, 3.146078, 31.043901], [0.053802, 3.146078, 39.219318], [0.048722, 3.146078, 47.394735]]}, "structure_after_relaxing_A": {"symbols": ["O", "O", "O", "O", "O", "O", "O", "O", "O", "O", "O", "O", "O", "O", "O", "O", "O", "O", "O", "O", "O", "O", "O", "O", "O", "O", "O", "O", "O", "O", "O", "O", "O", "Sn", "Sn", "Sn", "Sn", "Sn", "Sn", "Sn", "Sn", "Sn", "Sn", "Sn", "Ba", "Ba", "Ba", "Ba", "Ba", "Ba", "Ba", "Ba", "Ba", "Ba", "Ba", "O", "O", "O", "O", "O", "O", "O", "O", "O", "O", "O", "O", "O", "O", "O", "O", "O", "O", "O", "O", "O", "O", "O", "O", "O", "O", "O", "O", "O", "O", "O", "O", "O", "O", "O", "O", "O", "O", "O", "In", "In", "In", "Sc", "Sc", "Sc", "Sc", "Sc", "Sc", "Sc", "In", "In", "In", "La", "La", "La", "La", "La", "La", "La", "La", "La", "La", "La", "La", "La"], "cell": [[5.786, 0.0, 0.0], [0.0, 5.786, 0.0], [-0.01651, 0.0, 49.433003]], "positions": [[1.25232, 1.59963, -0.381702], [1.446471, 1.446528, 8.313819], [1.453157, 1.437604, 16.584763], [4.339471, 1.446472, 8.313743], [4.346341, 1.459947, 16.685505], [1.579099, 4.535841, -0.384679], [1.446529, 4.339528, 8.313819], [1.429279, 4.327769, 16.569708], [4.339529, 4.339472, 8.313743], [4.327286, 4.348091, 16.673428], [0.169268, 0.010342, 2.057088], [7.5e-05, 8.1e-05, 10.392226], [0.134844, -0.01239, 18.706851], [2.751614, 2.902204, 2.090367], [2.892925, 2.893081, 10.392226], [2.736087, 2.920453, 18.712292], [1.477406, 1.403872, 4.227485], [1.446471, 1.446528, 12.470633], [1.434654, 1.464012, 20.967151], [4.367668, 1.457403, 4.091603], [4.339471, 1.446472, 12.470709], [4.282445, 1.40475, 20.587473], [1.412712, 4.304806, 4.228301], [1.446529, 4.339528, 12.470633], [1.559012, 4.472397, 21.038389], [4.324996, 4.357529, 4.092261], [4.339529, 4.339472, 12.470709], [4.388217, 4.302688, 20.616427], [-0.039917, 5.783965, 6.239853], [-7.5e-05, 5.785919, 14.549116], [2.934359, 2.89055, 6.23061], [2.893075, 2.892919, 14.549116], [3.143719, 2.716282, 22.803547], [-0.038218, 0.017439, -0.02712], [0.0, 0.0, 8.313781], [0.007821, -0.000817, 16.626332], [2.893, 2.893, 8.313781], [2.876387, 2.896488, 16.626979], [0.014575, -0.007424, 4.156539], [0.0, 0.0, 12.470671], [-0.023557, 0.015099, 20.78133], [2.881419, 2.885976, 4.144338], [2.893, 2.893, 12.470671], [2.911674, 2.918961, 20.785352], [2.908618, -0.020331, 2.104516], [2.893114, 8.1e-05, 10.392226], [2.894056, 0.003086, 18.698091], [-0.011067, 2.868713, 2.100517], [-0.000114, 2.893081, 10.392226], [-0.018224, 2.88704, 18.682076], [2.895885, 5.780973, 6.235505], [2.892886, 5.785919, 14.549116], [-0.001269, 2.887869, 6.234895], [0.000114, 2.892919, 14.549116], [0.023332, 2.974649, 22.87345], [1.285369, 1.677997, 24.673166], [1.191271, 1.745081, 32.634186], [1.188461, 1.746302, 40.810431], [4.085147, 1.18604, 25.237161], [4.034491, 1.192529, 33.550841], [4.03546, 1.205511, 41.742036], [4.146213, 1.241025, 0.123259], [1.876281, 4.676036, 24.509829], [1.738809, 4.593471, 32.613497], [1.730278, 4.595029, 40.788546], [4.62167, 4.041744, 25.320242], [4.58203, 4.040919, 33.530152], [4.568951, 4.053606, 41.723332], [4.551002, 4.153863, 0.112939], [0.609475, 0.178699, 27.019364], [0.603116, 0.213451, 35.161003], [0.597877, 0.218991, 43.335643], [2.316811, 3.132757, 26.923166], [2.274644, 3.106451, 35.091044], [2.264982, 3.113309, 43.264547], [1.157568, 1.701899, 29.454536], [1.138951, 1.700471, 37.638549], [1.101786, 1.726538, 45.804569], [4.09989, 1.156007, 28.510699], [4.08173, 1.147919, 36.721894], [4.059842, 1.133595, 44.928458], [1.692044, 4.628871, 29.467225], [1.68649, 4.638081, 37.61786], [1.70931, 4.675001, 45.782897], [4.653471, 4.078846, 28.524742], [4.629269, 4.085529, 36.701206], [4.645299, 4.068564, 44.926989], [5.343438, 5.802605, 22.79145], [5.166313, 5.575954, 31.006962], [5.165104, 5.572549, 39.178752], [5.258624, 5.643976, 47.362986], [3.507107, 2.675332, 31.0758], [3.493576, 2.679549, 39.248711], [3.390325, 2.717763, 47.390783], [0.065342, -0.040227, 24.935091], [-0.00635, 0.0, 33.082169], [-0.012653, 0.004149, 41.256901], [2.879636, 2.886279, 24.924388], [2.88665, 2.893, 33.082169], [2.879624, 2.898043, 41.25626], [2.939263, 2.923591, 0.009144], [-1.2e-05, -0.006814, 28.998693], [-0.00889, 0.0, 37.169877], [0.009203, -0.000506, 45.34024], [2.909582, 2.903184, 28.998604], [2.88411, 2.893, 37.169877], [2.850921, 2.897445, 45.332354], [2.968512, 5.555173, 26.905872], [2.949342, 5.532922, 35.13161], [2.945426, 5.538925, 43.317185], [5.757792, 2.627794, 26.941665], [5.714418, 2.639922, 35.120436], [5.700119, 2.641748, 43.307632], [2.899844, 0.209269, 22.894073], [2.822639, 0.254419, 31.030931], [2.818878, 0.253078, 39.208145], [2.838184, 0.248347, 47.407327], [0.069291, 3.147811, 31.036112], [0.053802, 3.146078, 39.219318], [-0.022028, 3.099877, 47.412433]]}}, "run_times": ["r²SCAN relaxation of a strained layer in the DFT code, 4 runs (20 atoms): 53 to 89 s each on 16 vCPUs (AMD EPYC, Intel Xeon).", "r²SCAN bands and permittivity of a strained layer in the DFT code, 2 runs (20 atoms): 65 to 82 s each on 16 vCPUs (AMD EPYC).", "r²SCAN, HSE06, dielectric-dependent hybrid and spin–orbit levels of a strained layer in the DFT code, 2 runs (20 atoms): 187 to 217 s each on 16 vCPUs (AMD EPYC, Intel Xeon).", "r²SCAN relaxation of the superlattice (120 atoms): 431 s on 16 vCPUs (Intel Xeon)."]}